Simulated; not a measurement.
{"formula": "Zn3Sb2", "space_group": "P-42_1m", "property": "relaxed structure and formation energy", "method": {"name": "r²SCAN", "program": "dft", "known_error": "On compounds other than oxides and halides in our tests, it missed measured formation enthalpies by 0.06 eV per atom and volumes by 1.6% on average. Its competing phases and elements may have used any of our builds. Put on one zero, their energies agreed within 0.13 meV per atom in nine of ten, but about one magnetic run in fifty ended in another state."}, "notes": ["A learned potential took the relaxation's first steps, and DFT finished it. No distortion of lower symmetry was looked for, except any that an order of spins or orbitals brings, so the crystal may be unstable against one.", "The values with spin–orbit coupling rest on a further run, with no atom moved. All the others leave it out.", "The hull is built from a list of measured and predicted phases of these elements, in the same method. Most of those were relaxed by a learned potential and then loosely by DFT, which in a few left the potential's cell as it was.", "The states at the Fermi level are averaged over about 0.1 eV.", "A label such as Zn1 counts that element's sites, in the structure's order.", "The formation energy is relative to hcp Zn and rhombohedral Sb."], "structure": {"cell": {"a": 7.021, "c": 4.727}, "sites": [["Zn", "2a", 0, 0, 0], ["Zn", "4e", 0.1341, 0.6341, 0.2406], ["Sb", "4e", 0.2604, 0.7604, 0.7292]], "relaxed_in": "r²SCAN", "before_relaxation": {"source": "a calculated one from the Open Quantum Materials Database", "space_group": "P-42_1m", "cell": {"a": 7.08, "c": 4.769}, "sites": [["Zn", "2a", 0, 0, 0], ["Zn", "4e", 0.134, 0.634, 0.2362], ["Sb", "4e", 0.2596, 0.7596, 0.726]]}}, "values": {"formation_energy_eV_per_atom": -0.05, "energy_above_hull_meV_per_atom": 10, "cohesive_energy_eV_per_atom": 1.95, "band_gap_eV": 0.0, "states_at_fermi_level_per_eV_per_atom": 0.05, "unenhanced_sommerfeld_coefficient_mJ_per_K2_per_mol_of_atoms": 0.11, "density_g_per_cm3": 6.27, "volume_Å3_per_atom": 23.3, "magnetic_order": "none", "formation_energy_with_spin_orbit_eV_per_atom": -0.049, "band_gap_with_spin_orbit_eV": 0.0, "states_at_fermi_level_with_spin_orbit_per_eV_per_atom": 0.06, "dimensions_of_bonding": 3, "is_polar": false, "nearest_neighbours_Å": {"Zn–Sb": 2.63}, "neighbours": {"Zn1": "4 Sb at 2.79 Å and 4 Zn at 2.96 Å", "Zn2": "4 Sb (1 at 2.63, 1 at 2.72 and 2 at 2.73 Å) and 3 Zn (1 at 2.66 and 2 at 2.96 Å)", "Sb": "6 Zn at 2.63 to 2.79 Å"}, "lowest_mixture_of_other_formulas": [{"formula": "ZnSb", "space_group": "Pnnm", "share_of_atoms": 0.8, "formation_energy_eV_per_atom": -0.075, "structure_is_from": "OQMD"}, {"formula": "Zn", "share_of_atoms": 0.2}], "energy_above_that_mixture_meV_per_atom": 10}, "measured": ["Measured on Zn3Sb2 (orthorhombic): density 6.33 g/cm³.", "Measured on Zn3Sb2 (phase not stated): density 6.327 g/cm³ (specific gravity).", "Measured on Zn3Sb2 (phase not stated): formation enthalpy -30.5 kJ/mol (298 K).", "Measured on Zn3Sb2 (phase not stated): formation enthalpy -0.0632 eV/atom (298 K)."], "notes_on_the_results": {"notes": ["Another structure of this formula, one from OQMD in space group C2/m, lies 6 meV per atom below the crystal. That structure has a formation energy of −0.056 eV per atom and 25.3 Å³ per atom, and is listed with 10 atoms in its primitive cell. On its own mesh of k-points, that structure's gap is 0.1 eV in r²SCAN (a full calculation, which looks between those k-points, may find it up to 1 eV narrower, or closed).", "The ZnSb in the mixture lies 3 meV per atom below a measured form, which is in space group Pbca (COD 9008882).", "No lower state came from starting with parallel spins.", "It has no gap, as the valence and conduction bands overlap, by at least 0.21 eV.", "With spin–orbit coupling it has no gap, as the valence and conduction bands overlap by at least 0.34 eV. Without it there is none, as they overlap by at least 0.21 eV. The two overlaps come from different k-points, so a change in them needn't all be the coupling's."]}, "run_times": {"relaxation_and_ground_state": ["The learned potential PET-MAD, first guess at the structure, which DFT may not use (10 atoms): 13 s on 4 vCPUs (AMD EPYC).", "r²SCAN single point, 5 runs (10 atoms): from 13 s (144 k-points, light settings) to 24 s (350 k-points) on 4 vCPUs (AMD EPYC), summing to 94 s.", "r²SCAN relaxation (10 atoms, 160 k-points, 6 steps): 15 s on 16 vCPUs (AMD EPYC).", "r²SCAN single point with band energies, 2 runs (10 atoms, 180 k-points): 17 s (bands at 118 k-points) and 23 s (bands at 329 k-points) on 16 vCPUs (AMD EPYC).", "r²SCAN single point with band energies, 2 runs (10 atoms, 180 k-points): 16 s (bands at 7 k-points) and 18 s (bands at 10 k-points) on 4 vCPUs (AMD EPYC).", "r²SCAN single point with density of states (10 atoms, 108 k-points, 864-point k-mesh for the density of states): 32 s on 4 vCPUs (AMD EPYC).", "r²SCAN+SOC single point with density of states (10 atoms, 108 k-points, 864-point k-mesh for the density of states): 37 s on 16 vCPUs (AMD EPYC).", "r²SCAN+SOC single point with band energies (10 atoms, 108 k-points, bands at 13 k-points): 17 s on 16 vCPUs (AMD EPYC).", "Together these used 41 vCPU-minutes."]}}